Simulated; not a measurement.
{"formula": "BaAuScSe2S", "space_group": "Cmcm", "property": "Bader charges", "method": {"name": "r²SCAN, with Bader's analysis of the density", "program": "our DFT code", "known_error": "In our tests on over 100 crystals, our DFT code's and VASP's mean charges of an element differed by 0.01 e in the median, and by about 0.3 e at most, in perchlorates, where our DFT code's match a calculation with all the electrons."}, "notes": ["A Bader charge is not an oxidation state: in a salt it's usually smaller, and in an alloy it also counts how the atoms share the space.", "Our own script averages the atoms' charges, and gives any maximum of the density on a bond between two like atoms of a non-metal or metalloid to those atoms.", "The values leave out spin–orbit coupling.", "The remaining notes are on the crystal's structure and ground state.", "The gap in r²SCAN is typically 20 to 30% too narrow, by our tests."], "values": {"mean_charges_e": {"Ba": 1.46, "Au": -0.12, "Sc": 1.84, "Se": -1.06, "S": -1.06}, "mean_basin_volumes_Å3": {"Ba": 25.9, "Au": 22.1, "Sc": 11.1, "Se": 31.1, "S": 24.6}}, "structure": {"cell": {"a": 4.093, "b": 13.878, "c": 10.278}, "sites": [["Ba", "4c", 0, 0.2558, 0.25], ["Au", "4c", 0, 0.5351, 0.25], ["Sc", "4a", 0, 0, 0], ["Se", "8f", 0, 0.3662, 0.5404], ["S", "4c", 0, 0.9291, 0.25]], "relaxed_in": "r²SCAN", "starting_structure": "a calculated one from the Open Quantum Materials Database"}, "ground_state": {"method": "r²SCAN", "program": "our DFT code", "energy_above_hull_meV_per_atom": 93, "magnetic_order": "none"}, "run_times": {"this_property": ["Our DFT code, r²SCAN single point with Bader charges (12 atoms, 144 k-points): 30 s on 4 vCPUs (AMD EPYC)."]}}